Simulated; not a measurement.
{"formula": "(H3O)2MgZr2(SO4)6·2H2O", "space_group": "P1", "property": "relaxed structure and formation energy", "method": {"name": "r²SCAN+rVV10", "program": "dft", "known_error": "On layered crystals in our tests, it missed measured formation enthalpies by 0.08 eV per atom and volumes by 1.9% on average. Its competing phases and elements may have used any of our builds. Put on one zero, their energies agreed within 0.13 meV per atom in nine of ten, but about one magnetic run in fifty ended in another state."}, "notes": ["DFT took every step of the relaxation. No distortion of lower symmetry was looked for, except any that an order of spins or orbitals brings, so the crystal may be unstable against one.", "The hull is built from a list of measured and predicted phases of these elements, in the same method. Most of those were relaxed by a learned potential and then loosely by DFT, which in a few left the potential's cell as it was.", "In our tests the cohesive energies of 22 transition metals missed by 0.4 eV per atom on average, and a compound carries its elements' errors in proportion.", "The formation energy leaves out zero-point energy, which matters with so much hydrogen.", "A label such as Zr1 counts that element's sites, in the structure's order.", "The gap in r²SCAN+rVV10 is typically 20 to 30% too narrow, by our tests."], "caution": "Some of these results are doubtful; see the notes after them.", "values": {"formation_energy_eV_per_atom": -1.685, "energy_above_hull_meV_per_atom": 54, "cohesive_energy_eV_per_atom": 4.57, "band_gap_eV": 2.98, "gap_is_direct": true, "least_direct_gap_eV": 2.98, "density_g_per_cm3": 2.68, "volume_Å3_per_atom": 11.28, "magnetic_order": "none", "dimensions_of_bonding": 2, "is_polar": true, "nearest_neighbours_Å": {"H–O": 0.96, "S–O": 1.43, "Mg–O": 1.97, "Zr–O": 1.99}, "neighbours": {"Mg": "6 O at 1.97 to 2.25 Å", "Zr1 and Zr2": "7 O at 1.99 to 2.42 Å [ZrO₇ pentagonal bipyramid]", "H1, H3 and H9": "1 O at 0.97 Å, facing 1 O at 1.89 to 1.92 Å (O–H···O 154 to 164°)", "H2, H4 and H6": "1 O at 1.03 to 1.04 Å, facing 1 O at 1.43 to 1.49 Å (O–H···O 174 to 175°)", "H5": "1 O at 0.96 Å, facing 1 O at 2.22 Å (O–H···O 114°)", "H7, H8 and H10": "1 O at 0.98 to 1.00 Å, facing 1 O at 1.64 to 1.66 Å (O–H···O 163 to 176°)", "S1, S2, S3, S4, S5 and S6": "4 O at 1.43 to 1.53 Å", "O1, O6 and O10": "1 S at 1.45 to 1.47 Å and 1 Mg at 2.05 to 2.25 Å", "O2, O11, O12, O13, O14, O17, O19, O22, O24, O26, O27 and O28": "1 S at 1.46 to 1.53 Å and 1 Zr at 1.99 to 2.22 Å (S–O–Zr 97 to 168°)", "O3": "1 S at 1.53 Å, 1 Mg at 2.12 Å and 1 Zr at 2.14 Å", "O4, O8, O9, O18, O20 and O25": "1 S at 1.43 to 1.46 Å", "O5 and O16": "3 H at 0.97 to 1.04 Å", "O7": "2 H at 0.96 and 0.97 Å (104° apart)", "O15": "1 H at 1.43 Å (bonded to another atom) and 1 S at 1.46 Å", "O21": "2 H at 0.97 and 0.98 Å (104° apart) and 1 Mg at 1.97 Å", "O23": "1 S at 1.52 Å, 1 Mg at 2.18 Å and 1 Zr at 2.42 Å"}, "shortest_distances_of_other_pairs_Å": {"Mg–Zr": 3.53}, "lowest_mixture_of_other_formulas": [{"formula": "Zr(SO4)2·4H2O", "space_group": "Fddd", "share_of_atoms": 0.367, "formation_energy_eV_per_atom": -1.593, "structure_is_by_analogy": true}, {"formula": "Mg(HSO4)2·H2O", "space_group": "P2_1/c", "share_of_atoms": 0.34, "formation_energy_eV_per_atom": -1.588, "structure_is_from": "the Materials Project"}, {"formula": "Zr(SO4)2", "space_group": "Pnma", "share_of_atoms": 0.293, "formation_energy_eV_per_atom": -2.099, "structure_is_from": "the Materials Project"}], "energy_above_that_mixture_meV_per_atom": 54}, "structure": {"cell": {"a": 5.054, "b": 8.298, "c": 12.719, "alpha": 92.51, "beta": 91.53, "gamma": 95.56}, "sites": [["Mg", "1a", 0.0474, -0.0027, 0.0048], ["Zr", "1a", 0.1385, 0.4199, 0.9739], ["Zr", "1a", 0.6826, 0.1692, 0.6234], ["H", "1a", 0.033, 0.6349, 0.6283], ["H", "1a", 0.1089, 0.0767, 0.3485], ["H", "1a", 0.1308, 0.9337, 0.2545], ["H", "1a", 0.2632, 0.9079, 0.3727], ["H", "1a", 0.2867, 0.7082, 0.6849], ["H", "1a", 0.5182, 0.5108, 0.3904], ["H", "1a", 0.5516, 0.5944, 0.2773], ["H", "1a", 0.643, 0.4146, 0.2875], ["H", "1a", 0.5717, 0.8357, 0.9765], ["H", "1a", 0.716, 0.8261, 0.8719], ["S", "1a", 0.1869, 0.329, 0.4779], ["S", "1a", 0.2019, 0.0773, 0.8042], ["S", "1a", 0.1843, 0.6906, 0.1197], ["S", "1a", 0.5915, 0.216, 0.1075], ["S", "1a", 0.6512, 0.8656, 0.5147], ["S", "1a", 0.6362, 0.5135, 0.7993], ["O", "1a", 0.0263, 0.8309, 0.1196], ["O", "1a", 0.0071, 0.534, 0.1195], ["O", "1a", 0.1306, 0.1836, 0.8984], ["O", "1a", 0.1267, 0.2544, 0.373], ["O", "1a", 0.1125, 0.9552, 0.3296], ["O", "1a", 0.1807, 0.9169, 0.8455], ["O", "1a", 0.1601, 0.6135, 0.6827], ["O", "1a", 0.324, 0.4901, 0.4737], ["O", "1a", 0.3791, 0.7089, 0.2051], ["O", "1a", 0.4209, 0.0674, 0.0755], ["O", "1a", 0.3093, 0.6716, 0.013], ["O", "1a", 0.3612, 0.222, 0.5375], ["O", "1a", 0.4699, 0.1325, 0.7722], ["O", "1a", 0.4682, 0.3571, 0.0632], ["O", "1a", 0.4638, 0.8291, 0.4257], ["O", "1a", 0.6384, 0.5223, 0.3251], ["O", "1a", 0.3786, 0.4589, 0.8475], ["O", "1a", 0.6289, 0.2377, 0.2201], ["O", "1a", 0.5093, 0.9219, 0.6127], ["O", "1a", 0.6572, 0.6813, 0.7774], ["O", "1a", 0.716, 0.8898, 0.9388], ["O", "1a", 0.6794, 0.407, 0.7085], ["O", "1a", 0.8587, 0.2115, 0.0557], ["O", "1a", 0.8192, 0.0263, 0.4989], ["O", "1a", 0.8112, 0.7367, 0.533], ["O", "1a", 0.8375, 0.4831, 0.8859], ["O", "1a", 0.9434, 0.3339, 0.5409], ["O", "1a", 1.0085, 0.099, 0.7187]], "relaxed_in": "r²SCAN+rVV10", "before_relaxation": {"source": "a calculated one from the Alexandria database", "space_group": "P1", "cell": {"a": 5.33, "b": 8.973, "c": 13.338, "alpha": 95.61, "beta": 90.95, "gamma": 92.39}, "sites": [["Mg", "1a", 0, 0, 0], ["Zr", "1a", 0.2255, 0.4606, 0.9572], ["Zr", "1a", 0.6791, 0.1761, 0.6291], ["H", "1a", 0.0888, 0.6624, 0.6352], ["H", "1a", 0.1532, 0.0289, 0.3726], ["H", "1a", 0.2118, 0.8746, 0.2935], ["H", "1a", 0.2928, 0.8752, 0.4131], ["H", "1a", 0.3532, 0.6793, 0.6851], ["H", "1a", 0.3837, 0.4792, 0.3742], ["H", "1a", 0.4187, 0.5765, 0.271], ["H", "1a", 0.5011, 0.3978, 0.2637], ["H", "1a", 0.5827, 0.8286, 0.9616], ["H", "1a", 0.7195, 0.8264, 0.8579], ["S", "1a", 0.174, 0.3011, 0.4848], ["S", "1a", 0.1804, 0.127, 0.804], ["S", "1a", 0.1809, 0.7072, 0.1078], ["S", "1a", 0.5253, 0.203, 0.0957], ["S", "1a", 0.6735, 0.8765, 0.5372], ["S", "1a", 0.7227, 0.5283, 0.7966], ["O", "1a", 0.0179, 0.8318, 0.096], ["O", "1a", 0.0362, 0.5564, 0.0912], ["O", "1a", 0.1047, 0.2537, 0.8805], ["O", "1a", 0.1568, 0.1972, 0.3932], ["O", "1a", 0.1601, 0.9137, 0.3618], ["O", "1a", 0.1655, 0.9915, 0.8568], ["O", "1a", 0.1993, 0.6167, 0.6815], ["O", "1a", 0.2458, 0.4535, 0.4631], ["O", "1a", 0.3105, 0.7237, 0.2063], ["O", "1a", 0.3338, 0.0835, 0.0649], ["O", "1a", 0.366, 0.6905, 0.0213], ["O", "1a", 0.3727, 0.2468, 0.5562], ["O", "1a", 0.4335, 0.164, 0.7685], ["O", "1a", 0.4521, 0.3434, 0.0454], ["O", "1a", 0.4791, 0.8073, 0.466], ["O", "1a", 0.4882, 0.4965, 0.3089], ["O", "1a", 0.4897, 0.4892, 0.8558], ["O", "1a", 0.5335, 0.2433, 0.2043], ["O", "1a", 0.5505, 0.945, 0.6343], ["O", "1a", 0.6974, 0.6718, 0.759], ["O", "1a", 0.7106, 0.8824, 0.9252], ["O", "1a", 0.7531, 0.4017, 0.721], ["O", "1a", 0.7749, 0.1634, 0.0572], ["O", "1a", 0.7784, 0.0259, 0.5022], ["O", "1a", 0.8692, 0.7773, 0.5555], ["O", "1a", 0.9307, 0.5375, 0.8754], ["O", "1a", 0.9368, 0.304, 0.5431], ["O", "1a", 0.9962, 0.1172, 0.7188]]}}, "notes_on_the_results": {"notes": ["The crystal's relaxation moved far from the starting structure.", "Through its 6 O, Mg shares edges with 1 Zr and 1 S, and corners with 3 S. Through its 7 O, Zr1 shares edges with 1 Mg and 1 S, and corners with 5 S. Through its 7 O, Zr2 shares an edge with 1 S, and corners with 5 S. Through its 4 O, each S shares edges with 0 to 1 Mg and 0 to 1 Zr, and corners with 0 to 2 Mg and 0 to 3 Zr.", "The strongest bonds, judged by their lengths, form layers and separate H₃O and H₂O groups, and the shortest contact between those is H–O at 1.43 Å. Between atoms other than H it is O–O at 2.47 Å.", "Started from a learned potential's guess instead, DFT ends with 14 of the 47 atoms over 0.15 Å from the places that are given, by up to 0.86 Å for H. That is 32 meV lower for all 47 atoms together.", "The formation energy is relative to hcp Mg, ω-Zr (lower in r²SCAN+rVV10 than its usual form), H₂ molecules, orthorhombic S₈ and O₂ molecules.", "Another structure of this formula, one from the Materials Project in space group P1 too but with its atoms arranged differently, lies 18 meV per atom below the crystal. That structure has a formation energy of −1.704 eV per atom and 11.1 Å³ per atom, and is listed with 47 atoms in its primitive cell. On its own mesh of k-points, that structure's gap is 4.5 eV in r²SCAN+rVV10.", "No moments survive from a start with parallel spins.", "The band gap is direct, at a point near k = (0.14, 0, 0.17). The valence bands are as high at the zone-boundary point k = (0, 0.5, 0), to within 0.01 eV. Here k is in the reciprocal axes of the conventional cell."]}, "run_times": {"relaxation_and_ground_state": ["The learned potential PET-MAD, first guess at the structure, which DFT may not use (47 atoms): 30 s on 4 vCPUs (Intel Xeon).", "r²SCAN+rVV10 single point, 2 runs (47 atoms, 20 k-points, spin-polarised): 30 to 44 s each on 16 vCPUs (Intel Xeon).", "r²SCAN+rVV10 relaxation, 7 runs (47 atoms): from 14 s (20 k-points, 2 steps) to 3.5 min (20 k-points, 17 steps) on 16 vCPUs, summing to 8.9 min.", "r²SCAN+rVV10 single point with band energies, 2 runs (47 atoms, 24 k-points): 38 s (bands at 23 k-points) and 1.9 min (bands at 77 k-points) on 16 vCPUs (Intel Xeon).", "Together these used 3.4 vCPU-hours."]}}